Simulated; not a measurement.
{"formula": "Ag2GeF7", "space_group": "C2/c", "property": "refractive index and optical absorption", "method": {"name": "r²SCAN by independent particles, moved to HSE06's gap, without excitons, local fields, phonons or spin–orbit coupling", "program": "dft", "known_error": "We have no test on magnets, and in our tests on 54 other crystals with direct gaps over 1.2 eV, it missed the refractive index measured below the gap by 3% on average."}, "notes": ["The onsets share the error of HSE06's gap. We have no test on such magnets, and in our tests on 44 magnetic insulators of 3d metals HSE06 missed the measured gap by 0.7 eV on average.", "Coordinates of k are in the reciprocal axes of the conventional cell.", "The remaining notes are on the crystal's structure and ground state.", "r²SCAN can choose the wrong magnetic order, or give one to a crystal that really has none."], "caution": "Some of these results are doubtful; see the notes after them.", "values": {"refractive_index_at_long_wavelengths": 1.81, "electronic_permittivity": 3.42, "refractive_index_at_589_nm": 1.64, "refractive_index_at_589_nm_by_polarisation": {"nearly perpendicular to the bc plane": 1.48, "along b": 1.49, "at 7° from c": 1.93}, "birefringence_at_long_wavelengths": 0.857, "birefringence_at_589_nm": 0.448, "abbe_number": null, "onset_of_direct_absorption_at_1_per_μm_eV": 1.45, "onset_above_band_gap_eV": 0.01, "onset_of_direct_absorption_at_10_per_μm_eV": 1.46, "direct_absorption_at_589_nm_per_μm": 6.8, "efficiency_of_an_ideal_solar_cell_0.5_μm_thick_by_direct_absorption_percent": 24.8}, "structure": {"cell": {"a": 9.23, "b": 8.053, "c": 9.446, "beta": 113.19}, "sites": [["Ag", "8f", 0.116, 0.1781, 0.1255], ["Ge", "4e", 0, 0.8117, 0.25], ["F", "4e", 0, 0.2857, 0.25], ["F", "8f", 0.0865, 0.026, 0.8951], ["F", "8f", 0.0986, 0.3388, 0.895], ["F", "8f", 0.1682, 0.179, 0.6989]], "relaxed_in": "r²SCAN", "starting_structure": "a calculated one from the Alexandria database"}, "ground_state": {"method": "r²SCAN", "program": "dft", "energy_above_hull_meV_per_atom": 63, "magnetic_order": "antiferromagnetic", "kind_of_order_is_decided_in_this_method": false}, "notes_on_the_results": {"notes": ["Every transition is moved up by 0.80 eV, which makes the least direct gap 1.45 eV, as in HSE06. That is also its band gap, to within 0.02 eV.", "The transition across r²SCAN's least direct gap, at the zone-boundary point k = (1, 0, −0.5), is weak: its Kane energy 2|p|²/m is 0.09 eV, as a mean over polarisations. No transition at that point up to 3.0 eV higher has a mean Kane energy of 1 eV. But absorption is strong just above that gap, so the transition across the least direct gap doesn't describe the edge.", "The polarisations' onsets lie close together: their spread, from where one reaches 1 per μm to where all do, is 0.02 eV.", "Up to 8 eV, the mean ε₂, smoothed, has 6 peaks, of which the lowest in energy and the most prominent are 7.7 at 1.5 eV, 1.7 at 2.3 eV, 1.8 at 2.6 eV and 0.63 at 4.1 eV.", "Light of 589 nm lies above the direct gap, so the index there is the real part of a complex one, which we haven't tested and which can change fast with the wavelength. The mean index rises by 0.6105 from 656 to 486 nm, for an Abbe number of 1.0, which doesn't count, since the crystal absorbs at or near those wavelengths.", "The mean indices, the absorption, its onsets and the efficiency are from n and k averaged over the three principal polarisations, whose permittivities are the eigenvalues of the complex tensor. The electronic permittivity is the mean of those eigenvalues in the static limit, and so needn't be the mean index squared. At 589 nm the three polarisations have indices of 1.49, 1.49 and 1.93, and coefficients 4πk/λ of 0.67, 0.30 and 19 per μm. Where the polarisations differ much, a real film or powder can be far from their mean, depending on its grains' size and orientation.", "Sunlight (AM1.5G) offers 31.3 mA/cm² above the band gap of 1.44 eV, of which a film 500 nm thick on a mirror, with no reflection at its front, absorbs 23.7. With only the radiative loss of a perfect absorber with that gap, a film's efficiency would be 24.8%. That is as uncertain as the absorption near the edge.", "At photon energies where a polarisation has a negative ε₁ and an ε₂ under 0.05, it reflects light and hardly absorbs it, so its k counts as zero in the absorption, the onsets and the efficiency. That holds for a uniform film, and for these smeared lines, which have no far tails. Lines with tails could absorb much of that light, and so could a film of very fine grains, unless all three ε₁ are negative. Counting that k would raise the efficiency from 24.8 to 29.1%.", "The shift exceeds the gap that it corrects, so the strength of the absorption near the edge is uncertain. Where that absorption is strong, the index is uncertain too, even at long wavelengths. In a magnet one shift for all transitions is crude, and those within an ion's own shell, which colour many such crystals, are missing.", "The remaining notes are on the crystal's structure and ground state.", "The crystal's relaxation moved far from the starting structure.", "The magnetic order is undecided, since the lowest states are too close to rank with confidence.", "The gap depends on the order: in r²SCAN and on the same k-points, another state, with a net moment of 1.0 μB per formula unit, has a gap that is 0.12 eV narrower.", "Where a spin is spread over several atoms, as here, the gap in r²SCAN was typically about half of HSE06's in our tests."]}, "run_times": {"this_property": ["HSE06 single point with band energies (20 atoms, 30 k-points, bands at 4 k-points, spin-polarised): 93 s on 16 vCPUs (AMD EPYC).", "r²SCAN single point with independent-particle optics, 2 runs (20 atoms, 128 k-points, spin-polarised): 77 s (1 k-point for the optics, 27 empty bands) and 33 min (67 empty bands) on 16 vCPUs (AMD EPYC).", "Together these used 9.7 vCPU-hours."]}}